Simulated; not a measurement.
{"formula": "Ba8In8O19", "space_group": "Cm", "property": "electronic permittivity and Born charges", "method": {"name": "HSE06 perturbation theory, with the ions held, on the structure from r²SCAN", "program": "dft", "known_error": "In our tests of HSE06 on 19 crystals without moments, the electronic permittivity was typically 2% from the measured one, and at worst 35% too low."}, "notes": ["The indices and the reflectance, at normal incidence, hold well below the gap and above the vibrations, and the polarisability is by Clausius and Mossotti's relation. A single permittivity is a mean over directions, and the single index and the reflectance follow from the mean electronic permittivity. The principal indices are listed lowest first, and the birefringence is their spread.", "Tensors have x along a and y in the plane of a and b, and a Born tensor is that of the atom at its site's listed position, with a row for each direction of the field. An element's sites are numbered in the structure's order.", "The structure's stability wasn't tested in HSE06.", "The remaining notes are on the crystal's structure and ground state.", "The gap of an oxide of Zn, Cd, In or tetravalent Sn in r²SCAN is often half the real one."], "values": {"electronic_permittivity": 4.1, "refractive_index": 2.03, "principal_refractive_indices": [1.992, 2.039, 2.046], "birefringence": 0.054, "reflectance_below_the_gap": 0.115, "electronic_polarisability_Å3_per_formula_unit": 73.9, "electronic_permittivity_tensor": [[3.97, 0, 0.02], [0, 4.19, 0], [0.02, 0, 4.16]], "born_charges_e": [{"site": "Ba1", "mean": 2.73, "tensor": [[2.56, 0.05, -0.03], [0.11, 2.52, 0.04], [-0.11, 0.2, 3.11]]}, {"site": "Ba2", "mean": 2.61, "tensor": [[2.7, 0.14, -0.13], [0.01, 2.63, -0.05], [-0.14, -0.14, 2.5]]}, {"site": "Ba3", "mean": 2.73, "tensor": [[2.75, -0.18, -0.12], [-0.01, 2.6, -0.1], [-0.13, -0.06, 2.86]]}, {"site": "Ba4", "mean": 2.55, "tensor": [[2.82, 0, -0.1], [-0.11, 2.24, 0.12], [-0.07, 0.02, 2.58]]}, {"site": "In1", "mean": 2.82, "tensor": [[2.78, 0, 0.03], [0, 3.28, 0], [0.55, 0, 2.41]]}, {"site": "In2", "mean": 2.92, "tensor": [[2.66, 0, 0.38], [0, 3.27, 0], [0.06, 0, 2.83]]}, {"site": "In3", "mean": 2.29, "tensor": [[1.87, 0, 0.09], [0, 2.77, 0], [0.5, 0, 2.22]]}, {"site": "In4", "mean": 2.34, "tensor": [[1.69, 0, 0.38], [0, 2.82, 0], [0, 0, 2.51]]}, {"site": "In5", "mean": 3.53, "tensor": [[3.55, -0.11, -0.07], [0.25, 3.55, -0.23], [-0.03, 0.42, 3.49]]}, {"site": "In6", "mean": 3.53, "tensor": [[3.54, 0.19, 0], [-0.2, 3.56, 0.28], [0, -0.38, 3.5]]}, {"site": "O1", "mean": -2.4, "tensor": [[-2.81, 0, -0.63], [0, -2.08, 0], [-0.67, 0, -2.31]]}, {"site": "O2", "mean": -2.31, "tensor": [[-1.81, 0, -0.33], [0, -2.24, 0], [-0.19, 0, -2.88]]}, {"site": "O3", "mean": -2.37, "tensor": [[-3.14, 0, -0.57], [0, -2.22, 0], [-0.73, 0, -1.76]]}, {"site": "O4", "mean": -2.46, "tensor": [[-2.94, -0.06, 0.06], [-0.06, -2.04, -0.01], [0.06, 0.01, -2.39]]}, {"site": "O5", "mean": -2.46, "tensor": [[-2.94, -0.04, 0.08], [-0.05, -2.04, 0.04], [0, 0.05, -2.4]]}, {"site": "O6", "mean": -2.32, "tensor": [[-2.11, 0.44, 0.11], [0.26, -2.83, -0.16], [0.12, -0.16, -2.0]]}, {"site": "O7", "mean": -2.45, "tensor": [[-1.93, -0.47, 0.21], [-0.37, -3.04, 0.52], [0.33, 0.84, -2.38]]}, {"site": "O8", "mean": -2.41, "tensor": [[-2.47, -0.09, 0.05], [-0.08, -2.08, 0.01], [0.07, 0, -2.7]]}, {"site": "O9", "mean": -2.51, "tensor": [[-2.29, 0, 0.04], [0.01, -2.01, 0], [0.08, -0.02, -3.23]]}, {"site": "O10", "mean": -2.27, "tensor": [[-2.05, -0.26, 0.13], [-0.13, -2.83, 0.22], [0.04, 0.33, -1.95]]}, {"site": "O11", "mean": -2.44, "tensor": [[-1.8, 0.23, 0.1], [0.13, -3.02, -0.62], [0.02, -0.98, -2.5]]}]}, "structure": {"cell": {"a": 8.632, "b": 16.593, "c": 8.498, "beta": 91.66}, "sites": [["Ba", "4b", 0, 0.1372, 0], ["Ba", "4b", -0.0008, 0.36, 0.5024], ["Ba", "4b", 0.0183, 0.3614, 0.9884], ["Ba", "4b", 0.0235, 0.1454, 0.4871], ["In", "2a", 0.2398, 0, 0.7801], ["In", "2a", 0.3007, 0, 0.2261], ["In", "2a", 0.7503, 0, 0.3308], ["In", "2a", 0.8013, 0, 0.6852], ["In", "4b", 0.2585, 0.2526, 0.2419], ["In", "4b", 0.2576, 0.2527, 0.7441], ["O", "2a", 0.0053, 0, 0.8278], ["O", "2a", 0.365, 0, 0.9926], ["O", "2a", 0.5077, 0, 0.3554], ["O", "4b", 0.0074, 0.2412, 0.7469], ["O", "4b", 0.008, 0.2595, 0.2471], ["O", "4b", 0.2162, 0.1133, 0.2605], ["O", "4b", 0.2198, 0.3883, 0.7602], ["O", "4b", 0.2604, 0.2583, 0.4926], ["O", "4b", 0.2619, 0.243, 0.9933], ["O", "4b", 0.275, 0.1144, 0.702], ["O", "4b", 0.2832, 0.39, 0.2181]], "relaxed_in": "r²SCAN", "starting_structure": "a calculated one from the Materials Project"}, "ground_state": {"method": "r²SCAN", "program": "dft", "energy_above_hull_meV_per_atom": 15, "magnetic_order": "none"}, "run_times": {"this_property": ["HSE06 single point (35 atoms, 8 k-points): 1.8 min on 16 vCPUs (Intel Xeon).", "HSE06 DFPT permittivity and Born charges with their ground state (35 atoms, 8 k-points, further k-points of its own for the field's response): 4.2 min on 32 vCPUs (Intel Xeon).", "Together these used 2.7 vCPU-hours."]}}